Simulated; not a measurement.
{"formula": "Sr3Fe3NbSi2O14", "space_group": "P321", "property": "electric field gradients and quadrupole couplings", "method": {"name": "r²SCAN+U (U = 2.5 eV on Fe)", "program": "dft", "known_error": "In our tests on 74 crystals, none a known magnet or with a U, 83 quadrupole couplings lay typically 10% from the measured ones, but small ones can be far off, and in four salts with nearly degenerate d orbitals Fe's Mössbauer splittings were mostly 1.6 to 3 times too large."}, "notes": ["The gradients are for atoms at rest. Vzz is the tensor's principal value of largest size. A coupling is the size of eQVzz/h, for the isotope's tabulated quadrupole moment Q (Stone, IAEA, INDC(NDS)-0833, 2021). A site's number counts its element's sites in the structure's order.", "The gradients are those of the magnetic state, whose order, uneven filling of the orbitals or slight distortion can give a site a gradient or an asymmetry that the structure's symmetry forbids. Where it makes a site's atoms differ, the largest is given. An NQR line leaves out the hyperfine field of that order, which would split it.", "The remaining notes are on the crystal's structure and ground state.", "In our tests on oxides, the gap in r²SCAN with a U missed measured ones by 0.5 eV on average, and was about as often too wide as too narrow.", "r²SCAN+U can choose the wrong magnetic order, or give one to a crystal that really has none."], "caution": "Some of these results are doubtful; see the notes after them.", "values": {"sites": {"Sr": {"Vzz_1e21_V_per_m2": -2.35, "asymmetry": 0.71, "isotope": "87Sr", "quadrupole_coupling_size_MHz": 17.3, "highest_NQR_line_MHz": 2.76}, "Fe": {"Vzz_1e21_V_per_m2": -6.03, "asymmetry": 0.03}, "Nb": {"Vzz_1e21_V_per_m2": -5.14, "asymmetry": 0.0, "Vzz_axis": "along c", "isotope": "93Nb", "quadrupole_coupling_size_MHz": 39.7, "highest_NQR_line_MHz": 6.62}, "Si": {"Vzz_1e21_V_per_m2": -2.78, "asymmetry": 0.01}, "O1": {"Vzz_1e21_V_per_m2": 3.72, "asymmetry": 0.01, "isotope": "17O", "quadrupole_coupling_size_MHz": 2.3, "highest_NQR_line_MHz": 0.691}, "O2": {"Vzz_1e21_V_per_m2": 2.61, "asymmetry": 0.88, "isotope": "17O", "quadrupole_coupling_size_MHz": 1.61, "highest_NQR_line_MHz": 0.435}, "O3": {"Vzz_1e21_V_per_m2": 4.95, "asymmetry": 0.4, "isotope": "17O", "quadrupole_coupling_size_MHz": 3.06, "highest_NQR_line_MHz": 0.893}}}, "structure": {"cell": {"a": 8.321, "c": 5.141}, "sites": [["Sr", "3e", 0.4302, 0, 0], ["Fe", "3f", 0.752, 0, 0.5], ["Nb", "1a", 0, 0, 0], ["Si", "2d", "1/3", "2/3", 0.4606], ["O", "2d", "1/3", "2/3", 0.7718], ["O", "6g", 0.0841, 0.2187, 0.7688], ["O", "6g", 0.1669, 0.6923, 0.3289]], "relaxed_in": "r²SCAN+U (U = 2.5 eV on Fe)", "starting_structure": "a calculated one from the Materials Cloud three-dimensional crystals database, as copied in the data set Massive Atomic Diversity"}, "ground_state": {"method": "r²SCAN+U", "program": "dft", "energy_above_hull_meV_per_atom": 13, "magnetic_order": "ferrimagnetic", "kind_of_order_is_decided_in_this_method": false}, "notes_on_the_results": {"notes": ["By Löwdin's projections, Nb's d orbitals hold 3.04 electrons, and dxy + dx²−y² − (dxz + dyz)/2 − dz² is −0.05, with z along the axis of Vzz. These counts move charge from anions to cations, so they compare only between sites with like neighbours, and to about 0.03 electron. A positive imbalance makes Vzz more positive, but uneven p orbitals, which aren't counted, often outweigh it.", "Where the asymmetry is near 1, Vzz's sign and axis say little.", "The remaining notes are on the crystal's structure and ground state.", "The magnetic order is undecided, since most of the net moment is that of Fe spins, alone or in chains or layers, on which the other spins' couplings largely cancel, and no order was obtained that differs only in that these alternate.", "A non-collinear magnetic order, of which none was calculated, is likely to be lower."]}, "run_times": {"this_property": ["r²SCAN+U single point with electric field gradients (23 atoms, 200 k-points, spin-polarised): 86 s on 16 vCPUs (Intel Xeon).", "r²SCAN+U single point (23 atoms, 200 k-points, spin-polarised): 84 s on 16 vCPUs (AMD EPYC).", "Together these used 45 vCPU-minutes."]}}